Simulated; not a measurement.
{"formula": "CaAg2SnS4", "space_group": "I-42m", "property": "second-order optical susceptibility", "method": {"name": "r²SCAN perturbation theory to third order, for the electrons at low frequency with the ions held, on the structure from r²SCAN+rVV10", "program": "The DFT code, with our own scripts for the figures over directions", "known_error": "In our tests on CdTe, ZnGeP₂, GaAs and ZnO, whose gaps in r²SCAN are under 1.5 eV, the largest entries were 1.2, 1.2, 1.35 and 3.2 times those measured with infrared light (ZnO's by Zu et al., arXiv:2304.14532), and a smaller entry was far rougher."}, "notes": ["The response has local fields but no excitons, and keeps r²SCAN's own gap, which is about 1.4 eV on its k-mesh, though a mesh can miss the band edges.", "d is half of χ⁽²⁾, in Voigt's notation with x, y and z along a, b and c. Symmetry, and Kleinman's at low frequency, gives the entries that aren't listed, and all change sign in the inverted crystal.", "A powder's d is Kurtz and Perry's root mean square over orientations, which ignores phase matching. The largest d is a size, without its sign.", "The values leave out spin–orbit coupling.", "The remaining notes are on the crystal's structure and ground state.", "r²SCAN+rVV10 puts Cu's and Ag's filled d levels too high, so such a compound's gap is typically 0.6 to 1.1 eV too narrow, and can close."], "structure": {"cell": {"a": 6.18, "c": 10.523}, "sites": [["Ag", "4d", 0, 0.5, 0.25], ["Ca", "2a", 0, 0, 0], ["Sn", "2b", 0, 0, 0.5], ["S", "8i", 0.2267, 0.2267, 0.3711]], "relaxed_in": "r²SCAN+rVV10", "starting_structure": "a calculated one, made by putting other elements into a structure from the Materials Project or the Crystallography Open Database and relaxing it with the learned potential PET-OMat"}, "values": {"powder_d_pm_per_V": 12.7, "largest_d_with_pump_and_harmonic_polarised_alike_pm_per_V": 17.4, "light_polarised_for_that_d": "at θ = 55° from z and φ = 45° from x", "d_pm_per_V": {"d14": -15.0}, "refractive_indices_for_light_polarised": {"across c": 2.383, "along c": 2.391}, "miller_ratio_pm_per_V": 0.123}, "ground_state": {"method": "r²SCAN+rVV10", "program": "dft", "energy_above_hull_meV_per_atom": 80, "magnetic_order": "none"}, "notes_on_the_results": {"notes": ["Miller's ratio is the powder's d over the cube of the mean linear susceptibility. The run bounds its own numerical error at 0.01 pm/V in an entry of d."]}, "run_times": {"this_property": ["r²SCAN DFPT Raman tensors and χ⁽²⁾ with their ground state (8 atoms, 4×4×4 k-mesh, 6×6×6 k-mesh for the density and further k-points of its own for the field's response): 2.8 min on 16 vCPUs (AMD EPYC)."]}}